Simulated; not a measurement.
{"formula": "LaZnGa4", "space_group": "P6/mmm", "property": "Bader charges", "method": {"name": "r²SCAN, with Bader's analysis of the density", "program": "our DFT code", "known_error": "In our tests on over 100 crystals, our DFT code's and VASP's mean charges of an element differed by 0.01 e in the median, and by about 0.3 e at most, in perchlorates, where our DFT code's match a calculation with all the electrons."}, "notes": ["A Bader charge is not an oxidation state: in a salt it's usually smaller, and in an alloy it also counts how the atoms share the space.", "Our own script averages the atoms' charges, and gives any maximum of the density on a bond between two like atoms of a non-metal or metalloid to those atoms.", "Electrons between the atoms, as in an electride, count as an atom's unless the density has a maximum there."], "structure": {"cell": {"a": 4.48, "c": 6.782}, "sites": [["La", "1a", 0, 0, 0], ["Zn", "1b", 0, 0, 0.5], ["Ga", "4h", "1/3", "2/3", 0.2973]], "relaxed_in": "r²SCAN", "starting_structure": "a calculated one from the Open Quantum Materials Database"}, "values": {"mean_charges_e": {"La": 1.39, "Zn": 0.08, "Ga": -0.37}, "mean_basin_volumes_Å3": {"La": 23.2, "Zn": 15.8, "Ga": 19.7}}, "ground_state": {"method": "r²SCAN", "program": "our DFT code", "energy_above_hull_meV_per_atom": 92, "magnetic_order": "none"}, "run_times": {"this_property": ["Our DFT code, r²SCAN single point with Bader charges (6 atoms, 968 k-points): 18 s on 4 vCPUs (AMD EPYC)."]}}